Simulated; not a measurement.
{"formula": "Zn3InGaO6", "space_group": "R3m", "property": "point defect", "of": {"defect": "Fe on Zn's site", "site": ["Zn", "3a", 0, 0, 0.1243]}, "method": {"name": "HSE06 supercell at one k-point, with the atoms held where r²SCAN left them after a search in PBEsol, and corrected for its size", "program": "VASP 6.6.1, with our DFT code for the band gap and the permittivities, and pydefect 0.10.1 for the correction", "known_error": "Twelve levels of V to Ni in five semiconductors, none an oxide or halide, lay 0.2 eV too near the valence band on average and up to 0.75."}, "notes": ["Where Fe has a partly filled d or f shell, its levels are less sure, since its structures and spins come from semilocal functionals, and a hybrid too can misplace such a shell.", "An electron that might trap itself beside it wasn't sought. Only the nearest neighbours are listed, so longer bonds may be left out.", "The remaining notes are on the crystal's structure and ground state.", "The gap of an oxide of Zn, Cd, In or tetravalent Sn in r²SCAN is often half the real one."], "caution": "Some of these results are doubtful; see the notes after them.", "structure": {"cell": {"a": 3.288, "c": 41.393}, "sites": [["Zn", "3a", 0, 0, 0], ["Zn", "3a", 0, 0, 0.1243], ["Zn", "3a", 0, 0, 0.5197], ["In", "3a", 0, 0, 0.2599], ["Ga", "3a", 0, 0, 0.3955], ["O", "3a", 0, 0, 0.0624], ["O", "3a", 0, 0, 0.1719], ["O", "3a", 0, 0, 0.3481], ["O", "3a", 0, 0, 0.4431], ["O", "3a", 0, 0, 0.5671], ["O", "3a", 0, 0, 0.9528]], "relaxed_in": "r²SCAN", "starting_structure": "a calculated one from the Materials Project"}, "values": {"host_band_gap_eV": 2.8, "stable_charges": [1, 0], "transition_levels": [{"charges": "+1/0", "above_valence_band_eV": null, "below_conduction_band_eV": null}]}, "ground_state": {"method": "r²SCAN", "program": "our DFT code", "energy_above_hull_meV_per_atom": 14, "magnetic_order": "none"}, "notes_on_the_results": {"notes": ["Charges from +2 to −2 were calculated, in a supercell of 99 atoms whose images lie 9.9 Å apart. There, at one mean-value k-point, away from Γ, VASP relaxed 28 defect structures with PBEsol, and then, with r²SCAN, the best at each charge that the defect held. A relaxation stops, often at its first step in the second functional, once it is predicted to gain under 4 meV more in the first or 8 meV in the second, and that gain is counted. One that runs out of steps may have up to 50 meV left. The size correction (after Kumagai and Oba) uses a static permittivity of 9.6 to 11.5 by axis. Of three sites it is on the one that is lowest at a charge of 0, by 0.07 and 0.49 eV in PBEsol. Its other charges were started only there, and on another site its levels may differ.", "VASP then ran HSE06 on three of the defect's structures and on the perfect cell, with the atoms held. Those are the states that were stable in r²SCAN or might become so, with any other spin that lay lowest in PBEsol but that neither of the two could hold, and the hybrid hasn't tested any other charge. The valence-band top is the perfect cell's highest level, moved by r²SCAN's step from its k-point to the true top, and the gap of 2.8 eV is HSE06's by our DFT code.", "A carrier that is widely spread in r²SCAN isn't shown to be localised in the hybrid. In so small a cell its exchange with itself and the size correction then make its level too deep, so that isn't settled.", "As the Fermi level rises through the gap, the defect's charge goes from +1 to 0. (+1/0) isn't settled, and came out 2.63 eV above the valence-band top and 0.16 eV below the conduction-band bottom. No negative state was found to be stable in the gap.", "Counting from the valence-band top, the study from r²SCAN's energies, in the same gap, has (+2/+1) at 0.28 eV; (+1/0) not settled.", "At a charge of 0, with four unpaired electrons and 94% of the atoms' spin on one Fe, it has 5 O at 1.98 to 2.40 Å, where Zn had 5 O at 1.97 to 2.56 Å. At a charge of +1, with five unpaired electrons and 86% of the atoms' spin on one Fe, it has 4 O at 1.91 Å, where Zn had 4 O at 1.99 Å.", "HSE06 often makes so wide a gap too narrow, by a few tenths of an eV or, in the widest, by over 2 eV, so levels may lie further from one edge or both than is given, and one just inside the true gap may be missed."]}, "run_times": {"this_property": ["Our DFT code, r²SCAN single point (11 atoms, 100 k-points): 7 s on 4 vCPUs (Intel Xeon Platinum 8488C).", "Our DFT code, HSE06 single point with band energies (11 atoms, 100 k-points, bands at 1 k-point): 48 s on 16 vCPUs (AMD EPYC).", "Our DFT code, r²SCAN single point with band energies (11 atoms, 169 k-points, bands at 4 k-points): 10 s on 4 vCPUs (AMD EPYC).", "Our DFT code, r²SCAN DFPT Γ-point phonons, permittivity and Born charges with their ground state (11 atoms, 128 k-points, further k-points of its own for the field's response): 62 s on 16 vCPUs (AMD EPYC).", "pydefect, finite-size charge corrections, 26 runs: 2 to 3 s each on 4 vCPUs, summing to 59 s.", "Its runs, timed or not, include those on the perfect crystal, and the semilocal search for the defect's structures."]}}